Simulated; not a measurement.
{"formula": "Ca2AlSbO6", "space_group": "P2_1/c", "property": "elastic stiffness", "method": {"name": "r²SCAN, from the stresses under strains of about 1% with the atoms relaxed, at 0 K", "program": "dft", "known_error": "In our tests of r²SCAN on semiconductors and insulators without moments, the bulk modulus was typically 6% from the measured one (167 crystals), and the shear modulus 4%, mostly too high (57)."}, "notes": ["The constants are the independent ones, in Voigt's notation, with x along a and y in the plane of a and b.", "The first three moduli are a polycrystal's, as Hill's means of Reuss's and Voigt's bounds, and they give the sound speeds and the Debye temperature. The hydrostatic bulk modulus is a single crystal's, in the limit of zero pressure. The minimum conductivity is Cahill's estimate of what vibrations alone would carry in the same solid fully disordered, at high temperature, and isn't the crystal's.", "An elastically stable crystal can still have unstable vibrations.", "The values leave out spin–orbit coupling.", "The remaining notes are on the crystal's structure and ground state.", "The gap in r²SCAN is typically 20 to 30% too narrow, by our tests."], "structure": {"cell": {"a": 5.354, "b": 5.417, "c": 9.285, "beta": 125.07}, "sites": [["Ca", "4e", 0.2407, 0.0394, 0.7493], ["Al", "2a", 0, 0, 0], ["Sb", "2d", 0.5, 0, 0.5], ["O", "4e", 0.1662, 0.2148, 0.4601], ["O", "4e", 0.2464, 0.7075, 0.4603], ["O", "4e", 0.322, 0.0185, 0.2457]], "relaxed_in": "r²SCAN", "starting_structure": "a calculated one from the Alexandria database"}, "values": {"bulk_modulus_GPa": 183, "shear_modulus_GPa": 106, "young_modulus_GPa": 267, "poisson_ratio": 0.26, "elastically_stable": true, "elastic_constants_GPa": {"C11": 318, "C12": 109, "C13": 124, "C22": 314, "C23": 118, "C33": 309, "C44": 134, "C55": 118, "C66": 89.9, "C15": 6.6, "C25": 6.5, "C35": -10.8, "C46": 7.6}, "density_g_per_cm3": 4.9, "hydrostatic_bulk_modulus_GPa": 183, "bulk_modulus_bounds_GPa": [183, 183], "shear_modulus_bounds_GPa": [105, 108], "universal_anisotropy_index": 0.14, "bulk_over_shear_modulus": 1.72, "young_moduli_along_x_y_z_GPa": [253, 254, 238], "linear_compressibilities_along_x_y_z_per_TPa": [1.8, 1.88, 1.79], "longitudinal_sound_speed_km_per_s": 8.14, "transverse_sound_speed_km_per_s": 4.66, "mean_sound_speed_km_per_s": 5.17, "debye_temperature_K": 692, "minimum_lattice_thermal_conductivity_W_per_m_K": 2.0}, "ground_state": {"method": "r²SCAN", "program": "dft", "energy_above_hull_meV_per_atom": 0, "magnetic_order": "none"}, "run_times": {"this_property": ["r²SCAN relaxation in a fixed cell for the elastic constants, 9 runs (20 atoms, 96 k-points): from 12 s (1 step) to 25 s (4 steps) on 16 vCPUs (AMD EPYC), summing to 2.7 min."]}}